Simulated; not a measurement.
{"formula": "CoO2", "space_group": "P-3m1", "property": "dielectric response", "method": {"name": "r²SCAN+U+rVV10 (U = 2.3 eV on Co) finite displacements for the vibrations and the Born charges, by forces and Berry phases, and HSE06 perturbation theory for the electronic permittivity, at 0 K, in its magnetic order and averaged over that order's domains", "program": "dft", "known_error": "In our tests of this method on magnetic insulators in which HSE06 gave a value, most of them with a U, the electronic permittivity was typically 5% from the measured one (12 crystals, whose mean errors reached 10%), and the static one typically 7% (15, many measured at room temperature, whose mean errors reached 21%), but no tested crystal was made of layers or chains."}, "notes": ["The indices and the reflectance, at normal incidence, hold well below the gap and above the vibrations, and the polarisability is by Clausius and Mossotti's relation. A single permittivity is a mean over directions, and the single index and the reflectance follow from the mean electronic permittivity. The principal indices are listed lowest first, and the birefringence is their spread.", "Tensors have x along a and y in the plane of a and b, and a Born tensor is that of the atom at its site's listed position, with a row for each direction of the field.", "The listed frequencies are harmonic, at Γ and transverse, with each degenerate set given once. Stability away from Γ wasn't calculated.", "The remaining notes are on the crystal's structure and ground state.", "A real form can lie above another if it is made at high pressure or temperature. DFT can also misrank two forms, as r²SCAN puts rutile above anatase, and hcp Co above bcc.", "In our tests on oxides, the gap in r²SCAN with a U missed measured ones by 0.5 eV on average, and was about as often too wide as too narrow.", "r²SCAN+U+rVV10 can choose the wrong magnetic order, or give one to a crystal that really has none."], "caution": "Some of these results are doubtful; see the notes after them.", "values": {"static_permittivity": 11.8, "electronic_permittivity": 8.28, "ionic_permittivity": 3.52, "refractive_index": 2.88, "principal_refractive_indices": [1.82, 3.282, 3.282], "birefringence": 1.462, "reflectance_below_the_gap": 0.235, "electronic_polarisability_Å3_per_formula_unit": 5.0, "static_permittivity_tensor": [[15.9, 0, 0], [0, 15.9, 0], [0, 0, 3.57]], "electronic_permittivity_tensor": [[10.8, 0, 0], [0, 10.8, 0], [0, 0, 3.31]], "born_charges_e": [{"site": "Co", "mean": 3.57, "tensor": [[4.82, 0, 0], [0, 4.82, 0], [0, 0, 1.06]]}, {"site": "O", "mean": -1.78, "tensor": [[-2.41, 0, 0], [0, -2.41, 0], [0, 0, -0.53]]}], "infrared_active_frequencies_cm-1": [595, 602], "permittivity_that_each_adds": [0.08, 3.43], "other_optical_frequencies_cm-1": [530, 594], "highest_polar_longitudinal_frequency_cm-1": 732}, "structure": {"cell": {"a": 2.803, "c": 4.345}, "sites": [["Co", "1a", 0, 0, 0], ["O", "2d", "1/3", "2/3", 0.2145]], "relaxed_in": "r²SCAN+U+rVV10 (U = 2.3 eV on Co)", "starting_structure": "a calculated one from the Materials Project"}, "ground_state": {"method": "r²SCAN+U+rVV10", "program": "dft", "energy_above_hull_meV_per_atom": 201, "magnetic_order": "antiferromagnetic", "kind_of_order_is_decided_in_this_method": false}, "notes_on_the_results": {"notes": ["Those differ slightly, which adds to the error of any difference between the runs, and can by itself fail a check.", "Perturbation theory here doesn't take r²SCAN with spin, so the electronic permittivity is HSE06's, on the same structure. The field's first k-mesh was too coarse, so HSE06's response is from a finer one.", "Of the 3.52 that the ions add to the mean permittivity, 3.43 comes from the vibration at 602 cm⁻¹ (kinetic energy 65% O and 35% Co). The polar vibrations' mean frequency, weighted by what each adds and taken over inverse squares, is 602 cm⁻¹.", "The lowest optical vibration's kinetic energy is 100% O, and the highest one's 65% O and 35% Co.", "Where the gap without exact exchange is narrow or closed, as it is here, HSE06's electronic permittivity can be far off.", "The structure's symmetry forbids piezoelectricity.", "For comparison, the crystal was relaxed again and calculated wholly in PBEsol, with a U of 3.32 eV on Co, without dispersion forces. Its volume there is 13.7% larger. Its gap on the k-mesh is then 0.94 eV. That gives a mean electronic permittivity of 8.52 and a static one of 11.3, with the lowest vibration at 515 cm⁻¹. That relaxation, and any run in PBEsol with phonons or Berry phases, count in this record's times, but not in its values.", "The remaining notes are on the crystal's structure and ground state.", "Another structure of this formula, one from our own calculations in space group Pnnm, lies 86 meV per atom below the crystal.", "The magnetic order is undecided, since the states that were compared may fill their orbitals differently.", "In its magnetic order, a distortion strains the crystal by up to 0.9%, which is averaged out in the structure that is given."]}, "run_times": {"this_property": ["r²SCAN+U+rVV10 finite-difference Γ-point phonons with their ground state (6 atoms, 240 k-points, spin-polarised): 53 s on 16 vCPUs (AMD EPYC).", "r²SCAN+U+rVV10 single point with Berry-phase polarisation, 7 runs (6 atoms, 726 k-points, spin-polarised): 8 to 24 s each on 16 vCPUs (AMD EPYC), summing to 1.9 min.", "HSE06 single point (6 atoms, 64 k-points, spin-polarised): 87 s on 16 vCPUs (AMD EPYC).", "HSE06 DFPT permittivity and Born charges with their ground state (6 atoms, 64 k-points, spin-polarised): 6.9 min on 16 vCPUs (AMD EPYC).", "PBEsol+U single point, 8 runs (6 atoms, spin-polarised): from 4 s (96 k-points, light settings) to 16 s (640 k-points) on 4 vCPUs, summing to 63 s.", "PBEsol+U search for the lowest filling of the orbitals, 3 runs (6 atoms, 48 k-points, spin-polarised, light settings): 3 to 16 s each on 4 vCPUs, summing to 22 s.", "PBEsol+U single point with band energies, 2 runs (6 atoms, 648 k-points, spin-polarised): 9 s (bands at 518 k-points) and 10 s (bands at 490 k-points) on 16 vCPUs (AMD EPYC).", "PBEsol+U single point with band energies, 4 runs (6 atoms, 648 k-points, spin-polarised): from 12 s (bands at 30 k-points) to 16 s (bands at 52 k-points) on 4 vCPUs, summing to 53 s.", "HSE06 DFPT permittivity and Born charges with their ground state (6 atoms, 300 k-points, further k-points of its own for the field's response, spin-polarised): 93 s on 32 vCPUs (AMD EPYC).", "PBEsol+U relaxation, 2 runs (6 atoms, 288 k-points, spin-polarised): 13 s (2 steps) and 32 s (12 steps) on 4 vCPUs (AMD EPYC).", "PBEsol+U relaxation (6 atoms, 648 k-points, spin-polarised, 2 steps): 10 s on 16 vCPUs (AMD EPYC).", "PBEsol+U DFPT Γ-point phonons, permittivity and Born charges with their ground state (6 atoms, 384 k-points, further k-points of its own for the field's response, spin-polarised): 43 s on 16 vCPUs (AMD EPYC).", "Together these used 4.3 vCPU-hours."]}}